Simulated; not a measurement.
{"formula": "C8H8CuN14O4", "space_group": "P2_1/c", "property": "electric field gradients and quadrupole couplings", "method": {"name": "r²SCAN+rVV10", "program": "dft", "known_error": "In our tests on 74 crystals, none a known magnet or with a U, 83 quadrupole couplings lay typically 10% from the measured ones, but small ones can be far off, and in four salts with nearly degenerate d orbitals Fe's Mössbauer splittings were mostly 1.6 to 3 times too large."}, "notes": ["The gradients are for atoms at rest. Vzz is the tensor's principal value of largest size. A coupling is the size of eQVzz/h, for the isotope's tabulated quadrupole moment Q (Stone, IAEA, INDC(NDS)-0833, 2021). A site's number counts its element's sites in the structure's order.", "The gradients are those of the magnetic state, whose order, uneven filling of the orbitals or slight distortion can give a site a gradient or an asymmetry that the structure's symmetry forbids. Where it makes a site's atoms differ, the largest is given. An NQR line leaves out the hyperfine field of that order, which would split it.", "Our tests had no ²H, and no ¹⁴N in a molecule. Where water or a CH₃, NH₃ or NH₄ group turns, a measured coupling is an average, and can be far smaller.", "The remaining notes are on the crystal's structure and ground state.", "r²SCAN binds monovalent Cu in oxides too weakly against divalent Cu and the metal, by about 0.1 eV for each Cu atom in our test against measurement. So it makes Cu₂O unstable against CuO and Cu, though the real one is stable.", "Without a U, the gap in r²SCAN+rVV10 of a compound with moments on an open d shell can be several times too narrow.", "r²SCAN+rVV10 can choose the wrong magnetic order, or give one to a crystal that really has none."], "caution": "Some of these results are doubtful; see the notes after them.", "structure": {"cell": {"a": 6.098, "b": 13.949, "c": 8.56, "beta": 102.18}, "sites": [["Cu", "2a", 0, 0, 0], ["C", "4e", 0.0596, 0.2003, 0.9999], ["C", "4e", 0.1208, 0.6852, 0.4175], ["C", "4e", 0.238, 0.51, 0.8965], ["C", "4e", 0.3489, 0.5942, 0.3319], ["O", "4e", 0.2337, 0.0287, 0.2681], ["O", "4e", 0.2401, 0.0361, 0.5305], ["N", "4e", 0.1321, 0.1207, 0.9387], ["N", "4e", 0.172, 0.224, 0.4656], ["N", "4e", 0.1887, 0.5921, 0.4145], ["N", "4e", 0.2317, 0.7442, 0.3423], ["N", "4e", 0.2915, 0.1476, 0.864], ["N", "4e", 0.3145, 0.2403, 0.8799], ["N", "4e", 0.3753, 0.6846, 0.2886], ["H", "4e", 0.2164, 0.1074, 0.5089], ["H", "4e", 0.2426, 0.5882, 0.9115], ["H", "4e", 0.444, 0.5341, 0.3031], ["H", "4e", 0.4902, 0.7106, 0.2239]], "relaxed_in": "r²SCAN+rVV10", "starting_structure": "a measured one from the Crystallography Open Database"}, "values": {"sites": {"Cu": {"Vzz_1e21_V_per_m2": -10.4, "asymmetry": 0.07, "Vzz_axis": "at 88° to its shortest bond (to N)", "isotope": "63Cu", "quadrupole_coupling_size_MHz": 55.6, "highest_NQR_line_MHz": 27.8}, "C1": {"Vzz_1e21_V_per_m2": -1.11, "asymmetry": 0.91}, "C2": {"Vzz_1e21_V_per_m2": -1.18, "asymmetry": 0.27}, "C3": {"Vzz_1e21_V_per_m2": 4.24, "asymmetry": 0.83}, "C4": {"Vzz_1e21_V_per_m2": -2.8, "asymmetry": 0.56}, "O1": {"Vzz_1e21_V_per_m2": -14.4, "asymmetry": 0.07, "isotope": "17O", "quadrupole_coupling_size_MHz": 8.9, "highest_NQR_line_MHz": 2.67}, "O2": {"Vzz_1e21_V_per_m2": 11.8, "asymmetry": 0.18, "isotope": "17O", "quadrupole_coupling_size_MHz": 7.28, "highest_NQR_line_MHz": 2.17}, "N1": {"Vzz_1e21_V_per_m2": 5.28, "asymmetry": 0.94, "isotope": "14N", "quadrupole_coupling_size_MHz": 2.61, "highest_NQR_line_MHz": 2.57}, "N2": {"Vzz_1e21_V_per_m2": -7.33, "asymmetry": 0.68, "isotope": "14N", "quadrupole_coupling_size_MHz": 3.62, "highest_NQR_line_MHz": 3.33}, "N3": {"Vzz_1e21_V_per_m2": -4.13, "asymmetry": 0.76, "isotope": "14N", "quadrupole_coupling_size_MHz": 2.04, "highest_NQR_line_MHz": 1.92}, "N4": {"Vzz_1e21_V_per_m2": -8.81, "asymmetry": 0.76, "isotope": "14N", "quadrupole_coupling_size_MHz": 4.35, "highest_NQR_line_MHz": 4.09}, "N5": {"Vzz_1e21_V_per_m2": -9.28, "asymmetry": 0.44, "isotope": "14N", "quadrupole_coupling_size_MHz": 4.59, "highest_NQR_line_MHz": 3.95}, "N6": {"Vzz_1e21_V_per_m2": -8.17, "asymmetry": 0.71, "isotope": "14N", "quadrupole_coupling_size_MHz": 4.04, "highest_NQR_line_MHz": 3.74}, "N7": {"Vzz_1e21_V_per_m2": 5.85, "asymmetry": 0.56, "isotope": "14N", "quadrupole_coupling_size_MHz": 2.89, "highest_NQR_line_MHz": 2.57}, "H1": {"Vzz_1e21_V_per_m2": 2.23, "asymmetry": 0.12, "isotope": "2H", "quadrupole_coupling_size_MHz": 0.154, "highest_NQR_line_MHz": 0.12}, "H2": {"Vzz_1e21_V_per_m2": 2.48, "asymmetry": 0.04, "isotope": "2H", "quadrupole_coupling_size_MHz": 0.171, "highest_NQR_line_MHz": 0.13}, "H3": {"Vzz_1e21_V_per_m2": 2.77, "asymmetry": 0.07, "isotope": "2H", "quadrupole_coupling_size_MHz": 0.191, "highest_NQR_line_MHz": 0.147}, "H4": {"Vzz_1e21_V_per_m2": 2.23, "asymmetry": 0.21, "isotope": "2H", "quadrupole_coupling_size_MHz": 0.154, "highest_NQR_line_MHz": 0.123}}}, "ground_state": {"method": "r²SCAN+rVV10", "program": "dft", "energy_above_hull_meV_per_atom": 261, "magnetic_order": "antiferromagnetic", "kind_of_order_is_decided_in_this_method": false}, "notes_on_the_results": {"notes": ["Among the atoms of Cu, Vzz lies along 2 different directions.", "By Löwdin's projections, Cu's d orbitals hold 9.30 electrons, and dxy + dx²−y² − (dxz + dyz)/2 − dz² is −0.58, with z along the axis of Vzz. These counts move charge from anions to cations, so they compare only between sites with like neighbours, and to about 0.03 electron. A positive imbalance makes Vzz more positive, but uneven p orbitals, which aren't counted, often outweigh it.", "Where the asymmetry is near 1, Vzz's sign and axis say little.", "The remaining notes are on the crystal's structure and ground state.", "Its volume ends 6% smaller than in the measured structure from which it began. The calculation leaves out thermal and zero-point expansion.", "The magnetic order is undecided, since the lowest states are too close to rank with confidence.", "The gap depends on the order: in r²SCAN+rVV10 and on the same k-points, another state, with a net moment of 1.0 μB per formula unit, has a gap that is 0.08 eV narrower."]}, "run_times": {"this_property": ["r²SCAN+rVV10 single point with electric field gradients (70 atoms, 72 k-points, spin-polarised): 2.6 min on 16 vCPUs (Intel Xeon).", "r²SCAN+rVV10 single point (70 atoms, 72 k-points, spin-polarised): 2.9 min on 16 vCPUs (Intel Xeon).", "Together these used 87 vCPU-minutes."]}}